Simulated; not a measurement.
{"formula": "LaNb2O6Cl", "space_group": "Pnma", "property": "band gap under pressure", "method": {"name": "r²SCAN, from cells of slightly less and more volume with the shape and atoms relaxed, at 0 K", "program": "dft", "known_error": "In our tests of r²SCAN on nine mostly stiff crystals without moments, the gap's dE/d ln V was on average 1.0 eV from the measured one and its dE/dP 7 meV per GPa, though a soft crystal's error per GPa can be many times that."}, "notes": ["The remaining notes are on the crystal's structure and ground state.", "In a wide-gap oxide of Ti, V, Nb, Ta, Mo or W, the gap in r²SCAN is typically 0 to 15% below the measured edge of absorption, by our tests."], "structure": {"cell": {"a": 9.814, "b": 7.314, "c": 8.386}, "sites": [["La", "4c", 0.179, 0.25, 0.31], ["Nb", "4a", 0, 0, 0], ["Nb", "4c", 0.2627, 0.25, 0.7661], ["O", "4c", 0.1685, 0.25, 0.5861], ["O", "4c", 0.4957, 0.25, 0.4203], ["O", "8d", 0.1053, 0.5561, 0.1971], ["O", "8d", 0.1726, 0.0488, 0.884], ["Cl", "4c", 0.3944, 0.25, 0.0699]], "relaxed_in": "r²SCAN", "starting_structure": "a calculated one from the Materials Project"}, "values": {"gap_slope_with_pressure_meV_per_GPa": 14.8, "gap_slope_with_log_volume_eV": -1.65, "least_direct_gap_slope_with_log_volume_eV": -1.65, "hydrostatic_bulk_modulus_GPa": 111}, "ground_state": {"method": "r²SCAN", "program": "dft", "energy_above_hull_meV_per_atom": 5, "band_gap_eV": 3.23, "magnetic_order": "none"}, "notes_on_the_results": {"notes": ["With 2% less and more volume (steps of 0.02 in ln V), and the shape and atoms relaxed, the pressure changes by +2.31 and −2.14 GPa, which is a bulk modulus of 111 GPa. Each 1% of volume changes a by 0.42%, b by 0.22% and c by 0.37%.", "The r²SCAN gap changes by +32 meV when squeezed and by −34 meV when stretched, so dE/d ln V is −1.65 eV and dE/dP is 14.8 meV per GPa.", "The gap stays direct, so the least direct gap has nearly the same slope."]}, "run_times": {"this_property": ["r²SCAN relaxation in a fixed cell, 6 runs (40 atoms, 72 k-points): from 50 s (4 steps) to 2.1 min (6 steps) on 16 vCPUs (Intel Xeon), summing to 8.0 min.", "r²SCAN single point with band energies, 3 runs (40 atoms, bands at 42 k-points): from 16 s (16 k-points) to 32 s (3×3×3 k-mesh) on 16 vCPUs, summing to 79 s.", "Together these used 2.5 vCPU-hours."]}}